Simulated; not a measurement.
{"formula": "TlCr3S5", "space_group": "C2/m", "property": "a calculation that gave no result", "of": {"calculation": "magnetocrystalline anisotropy", "settings": {"functional": "r2SCAN", "self-consistent": false}}, "method": {"name": "magnetocrystalline anisotropy, for the crystal as relaxed in r²SCAN", "program": "dft"}, "notes": ["The remaining notes are on the crystal's structure and ground state.", "r²SCAN can choose the wrong magnetic order, or give one to a crystal that really has none."], "caution": "The crystal's structure or ground state is in some doubt; see the notes after the results.", "structure": {"cell": {"a": 19.435, "b": 3.501, "c": 12.006, "beta": 122.22}, "sites": [["Tl", "4i", 0.2372, 0, 0.3238], ["Cr", "2a", 0, 0, 0], ["Cr", "2c", 0, 0, 0.5], ["Cr", "4i", 0.3364, 0, 0.1122], ["Cr", "4i", 0.4866, 0, 0.7273], ["S", "4i", 0.0763, 0, 0.8933], ["S", "4i", 0.0911, 0, 0.4179], ["S", "4i", 0.2443, 0, 0.8818], ["S", "4i", 0.4204, 0, 0.8462], ["S", "4i", 0.422, 0, 0.3505]], "relaxed_in": "r²SCAN", "starting_structure": "a calculated one from the Materials Project"}, "ground_state": {"method": "r²SCAN", "program": "dft", "energy_above_hull_meV_per_atom": 0, "magnetic_order": "ferrimagnetic", "kind_of_order_is_decided_in_this_method": false}, "notes_on_the_results": {"notes": ["The anisotropy is not settled, since the spins' response to spin–orbit coupling comes out unstable. An unstable response may be the method's fault, or the calculated collinear order may be no minimum.", "The remaining notes are on the crystal's structure and ground state.", "The magnetic order is undecided, since the lowest states are too close to rank with confidence.", "Against the structure on which the magnetic orders were first compared, the lowest one's relaxation shifts atoms by up to 0.09 Å.", "Without a U, the gap in r²SCAN of a compound with moments on an open d shell can be several times too narrow."]}, "run_times": {"this_calculation": ["r²SCAN single point with force-theorem magnetic anisotropy, stopped by an error, 3 runs (18 atoms, 48 k-points, spin-polarised): 43 to 78 s each on 16 vCPUs (AMD EPYC), summing to 3.3 min."]}}